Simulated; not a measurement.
{"formula": "Ag2HfCl6", "space_group": "P-31m", "property": "one free layer's structure and bands, and the energy to peel it off the crystal", "method": {"name": "r²SCAN+rVV10, with HSE06 for the gap that is marked so", "program": "dft", "known_error": "In our tests its exfoliation energies lay within the wide scatter of measurements for three crystals and 35% under the one measurement for a fourth, the gaps of 11 monolayers were on average a fifth narrower than tunnelling spectra give on a substrate (which itself narrows them), and the ionisation energies of three dichalcogenides were within 0.15 eV of the usual values on a substrate, so that with the narrow gaps their affinities came out 0.4 to 0.6 eV too large, while wide-gap BN's ionisation energy was 1.5 eV too small. Those tests were all without HSE06."}, "notes": ["The layer's other figures leave out spin–orbit coupling.", "The shortest contact between the crystal's layers is Cl–Cl.", "The layer was relaxed with about 14 Å of vacuum between its images, keeping its symmetry, and wasn't tested for distortions or unstable vibrations. Its cell is converged to about 0.3% by its stress, with any steps made between relaxations in fixed cells.", "The space group and the ground state are the bulk crystal's, as are the sizes of the errors in the later notes, though their warnings about the method hold for the layer too.", "The remaining notes are on the crystal's structure and ground state.", "r²SCAN+rVV10 puts Cu's and Ag's filled d levels too high, so such a compound's gap is typically 1 to 2 eV too narrow, and can close."], "caution": "Some of these results are doubtful; see the notes after them.", "structure": {"free_layer": {"layer_group_in_its_standard_setting": "p-31m", "cell": {"a": 6.648, "b": 6.648, "gamma": 120.0}, "columns": ["element", "x", "y", "height_Å"], "atoms": [["Ag", 0.3333, 0.6667, 0.0], ["Ag", 0.6667, 0.3333, 0.0], ["Hf", 0.0, 0.0, 0.0], ["Cl", 0.0, 0.2997, -1.453], ["Cl", 0.2997, 0.0, -1.453], ["Cl", 0.7003, 0.7003, -1.453], ["Cl", 0.0, 0.7003, 1.453], ["Cl", 0.2997, 0.2997, 1.453], ["Cl", 0.7003, 0.0, 1.453]], "relaxed_in": "r²SCAN+rVV10"}, "bulk_crystal": {"cell": {"a": 6.648, "c": 5.89}, "sites": [["Ag", "2c", "1/3", "2/3", 0], ["Hf", "1a", 0, 0, 0], ["Cl", "6k", 0.3005, 0, 0.2457]], "relaxed_in": "r²SCAN+rVV10", "starting_structure": "a calculated one, made by putting other elements into a structure from the Materials Project or the Crystallography Open Database and relaxing it with the learned potential PET-OMat"}}, "values": {"exfoliation_energy_meV_per_Å2": 11.5, "exfoliation_energy_meV_per_atom": 49, "exfoliation_energy_from_a_better_stacking_meV_per_Å2": 12.3, "layer_band_gap_eV": 2.99, "layer_gap_is_direct": false, "layer_least_direct_gap_eV": 3.14, "layer_valence_top_at": "a point 0.5 of the way from Γ to K", "layer_conduction_bottom_at": "Γ", "layer_band_gap_hse06_eV": 4.11, "layer_band_gap_with_spin_orbit_eV": 2.94, "layer_ionisation_energy_eV": 7.05, "layer_electron_affinity_eV": 4.06, "layer_magnetic_order": "none", "layer_thickness_between_outermost_nuclei_Å": 2.91, "layer_strain_when_freed_percent": 0.0, "layer_spacing_in_the_crystal_Å": 5.89, "shortest_contact_between_layers_Å": 3.6}, "ground_state": {"method": "r²SCAN+rVV10", "program": "dft", "energy_above_hull_meV_per_atom": 19, "magnetic_order": "none"}, "notes_on_the_results": {"notes": ["By an estimate from runs of rigid layers, the crystal would gain 0.9 meV/Å² by sliding its layers to another stacking.", "Where the edges lie is less sure than the gap, since other valleys may come close.", "In HSE06, by the DFT code, at the same positions and without spin–orbit coupling, the layer's gap is 4.11 eV, indirect by 0.15 eV. The crystal's gap in HSE06 is 4.02 eV.", "In the DFT code's r²SCAN+rVV10, the layer's gap is 2.94 eV with spin–orbit coupling and 2.99 eV without.", "The remaining notes are on the crystal's structure and ground state.", "The crystal lies 19 meV per atom above another structure of this formula, one from Alexandria in space group P2_1/c."]}, "run_times": {"this_property": ["r²SCAN+rVV10 single point, 10 runs (9 atoms): from 6 s to 16 s (both of those: 80 k-points) on 4 vCPUs (AMD EPYC), summing to 1.7 min.", "r²SCAN+rVV10 relaxation in a fixed cell, 2 runs (9 atoms, 16 k-points, cell with vacuum, 4 steps): 15 to 16 s each on 4 vCPUs (AMD EPYC).", "r²SCAN+rVV10 single point with band energies, 4 runs (9 atoms, 16 k-points, cell with vacuum): from 12 s to 17 s (both of those: bands at 15 k-points) on 4 vCPUs (AMD EPYC), summing to 57 s.", "r²SCAN+rVV10 single point with band energies, 2 runs (9 atoms, 16 k-points, bands at 28 k-points, cell with vacuum): 5 to 8 s each on 16 vCPUs.", "HSE06 single point with band energies (9 atoms, 32 k-points, bands at 2 k-points, cell with vacuum): 23 s on 32 vCPUs (AMD EPYC).", "HSE06 single point with band energies (9 atoms, 4×4×4 k-mesh, bands at 4 k-points): 20 s on 16 vCPUs (AMD EPYC).", "r²SCAN+rVV10+SOC single point with band energies (9 atoms, 12 k-points, bands at 12 k-points, cell with vacuum): 12 s on 16 vCPUs (AMD EPYC).", "Together these used 37 vCPU-minutes."]}}